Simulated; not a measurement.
{"material": "CoGa on GaAs(001)", "family": "semiconductors under one contact", "design": {"semiconductor": "GaAs", "face": "(001)", "contact": "CoGa"}, "name": "CoGa on GaAs(001)", "semiconductor": "GaAs", "semiconductor_face": "(001)", "contact": "CoGa", "contact_structure": "CsCl type", "contact_space_group": "Pm-3m", "spin": "collinear, started from parallel moments", "terminating_element": null, "segregated_element": null, "method": "Periodic cells of alternating semiconductor and contact, each with two interfaces and its own orientation of the contact, which takes the strain. The learned potential PET-MAD chose each cell's endings and arrangement. Our DFT code then relaxed all but the semiconductor's middle in r²SCAN (PAW, 480 eV). A barrier joins r²SCAN's Fermi level to the bulk's HSE06 band edges through the electrostatic potential in that middle, with spin–orbit coupling in the valence edge. It and the interface energy are means of the cell's two interfaces. The interface energy is against the bulk semiconductor and the strained contact, whose strain energy is r²SCAN's, at the chemical potentials given, which are in the middle of any range that is left free, and against the pure element for any added atoms. What any stress in that crystal adds to their difference is taken out. The comparison with measurements doesn't test that strain energy. The interface energy with no reservoir has each cell at the potentials that favour it least, of those that the two crystals allow. A relaxation has settled once its forces are under 0.12 eV/Å and the next step promises under 0.03 eV, or once they are under 0.35 eV/Å and two steps have gained under 0.03 eV.", "check_against_measurements": {"summary": "The calculated electron barriers were compared with 84 published values, for cleanly laid metals and a few silicides on 16 semiconductors, and their difference between two semiconductors under one contact was 0.42 eV off (root mean square), or 0.38 eV without two partly finished cases. Diamond, SiC, GaN and ZnO were then set aside, as their barriers had been 0.6 to 1.2 eV off in separate checks of changing the contact, and on the other eleven it was 0.30 eV off, against 0.58 eV for predicting none, with barriers that were 0.16 eV too low on average, and nearly 0.4 eV on ZnS, ZnTe and CdTe. The difference between two contacts on one III–V crystal was worse than predicting none, and so was that between two nitrides or other such compounds on Si or Ge. On Ge, counting a later comparison, six of the seven contacts that were calculated under 0.35 eV measure 0.49 to 0.60. The ordered alloys, InAs, GaSb, AlSb, AlP, BP, BAs, BeTe, CdSe, the polar faces of CdS, compound contacts on any of these but Si and Ge, hole barriers, interface energies and the effect of changing the face are unchecked.", "properties": {"electron barrier": {"bar": "missed, with an error in a change of 0.42 eV, against a bar of 0.40 and 1.50 for predicting no change, once two partly finished cases are counted", "least_change_taken_as_resolved": "0.45 eV"}}, "failed": {"a barrier's change between two contacts on one III–V crystal": "an error in a change of 0.22 eV, against a bar of 0.40 and 0.17 for predicting no change", "a barrier's change between two nitrides or other such compounds on Si or Ge": "an error in a change of 0.36 eV, against a bar of 0.40 and 0.26 for predicting no change"}}, "notes": ["arsenic's chemical potential is against its layers as r²SCAN relaxed them, which lie much further apart than in grey arsenic", "every interface is clean and at 0 K; the search lets the outer 3 to 4 Å of each crystal mix, which for a reactive metal can take up most or all of the contact, as that may be only 11 Å thick", "the search is short and can miss the lowest arrangement, and the barriers have no image lowering or band bending", "the k-mesh is shifted to leave out the zone's centre, so states at a band's very edge aren't sampled; a negative barrier means that the Fermi level lies in the band, and its size is rough", "VASP supplied the band edges' small steps from the k-mesh to the true extrema, and the spin–orbit shift"], "electron_barrier_eV": 0.65, "hole_barrier_eV": 0.57, "hse06_band_gap_eV": 1.23, "interface_energy_J_per_m2": 1.05, "interface_energy_with_no_reservoir_J_per_m2": 1.11, "values_are": "means over the cells", "cells_without_a_result": 1, "barrier_standard_error_eV": 0.1, "barrier_standard_error_is": "from the 0.14 eV by which such a contact's cells usually scatter", "chemical_potentials_against_the_elements_eV": {"Ga": -0.18, "As": -0.72, "Co": -0.18}, "cells": [{"contact_face": "(100)", "contact_strains_percent": [-0.6, -0.6], "area_angstrom2": 80.4, "formula": "As46Co40Ga90", "electron_barrier_eV": 0.7, "hole_barrier_eV": 0.53, "interface_energy_J_per_m2": 1.01, "rough_electron_barriers_at_the_semiconductors_upper_and_lower_faces_from_the_field_in_its_middle_eV": [0.63, 0.77], "k_mesh": [4, 4, 1], "largest_force_eV_per_angstrom": 0.097, "relaxation_settled": true, "thickest_mixed_layer_angstrom": 0.0, "contact_atoms": 89, "contact_atoms_over_3.6_angstrom_from_the_semiconductors": 65, "structure_from_the_learned_potential": {"lattice_angstrom": [[4.01, 8.019, 0.0], [-8.019, 4.01, 0.0], [1.743, -0.739, 38.829]], "species": ["Ga", "Ga", "Ga", "Ga", "Ga", "Ga", "Ga", "Ga", "Ga", "Ga", "Co", "Co", "Co", "Co", "Co", "Co", "Co", "Co", "Co", "Co", "Ga", "Ga", "Ga", "Ga", "Ga", "Ga", "Ga", "Ga", "Ga", "Ga", "As", "As", "As", "As", "As", "As", "Ga", "Ga", "Ga", "Ga", "Ga", "As", "As", "As", "As", "As", "Ga", "Ga", "Ga", "Ga", "Ga", "As", "As", "As", "As", "As", "Ga", "Ga", "Ga", "Ga", "Ga", "As", "As", "As", "As", "As", "Ga", "Ga", "Ga", "Ga", "Ga", "As", "As", "As", "As", "As", "Ga", "Ga", "Ga", "Ga", "Ga", "As", "As", "As", "As", "As", "Ga", "Ga", "Ga", "Ga", "Ga", "As", "As", "As", "As", "As", "Ga", "Ga", "Ga", "Ga", "Ga", "As", "As", "As", "As", "As", "Ga", "Ga", "Ga", "Ga", "Ga", "As", "As", "As", "As", "As", "Ga", "Ga", "Ga", "Ga", "Ga", "Ga", "Ga", "Ga", "Ga", "Ga", "Co", "Co", "Co", "Co", "Co", "Co", "Co", "Co", "Co", "Co", "Ga", "Ga", "Ga", "Ga", "Ga", "Ga", "Ga", "Ga", "Ga", "Ga", "Co", "Co", "Co", "Co", "Co", "Co", "Co", "Co", "Co", "Co", "Ga", "Ga", "Ga", "Ga", "Ga", "Ga", "Ga", "Ga", "Ga", "Ga", "Co", "Co", "Co", "Co", "Co", "Co", "Co", "Co", "Co", "Co"], "cartesian_positions_angstrom": [[2.068, 5.405, -16.659], [2.467, 8.215, -16.65], [-6.326, 6.607, -16.644], [-6.723, 3.801, -16.638], [-1.155, 3.022, -16.631], [-3.11, 8.992, -16.616], [-0.34, 8.622, -16.578], [-0.756, 5.828, -16.571], [-3.511, 6.194, -16.562], [-3.925, 3.408, -16.564], [0.071, 1.406, -15.311], [-4.332, 10.6, -15.294], [0.454, 4.214, -15.218], [-4.724, 7.794, -15.185], [-2.716, 1.788, -15.149], [-1.542, 10.227, -15.135], [0.87, 7.035, -15.144], [-5.136, 4.998, -15.084], [-2.325, 4.614, -14.992], [-1.929, 7.42, -14.994], [2.091, 5.395, -13.888], [-6.402, 6.624, -13.815], [-1.077, 2.956, -13.76], [2.499, 8.183, -13.754], [-6.77, 3.818, -13.75], [-3.182, 9.076, -13.713], [-3.575, 6.211, -13.626], [-3.949, 3.387, -13.622], [-0.293, 8.636, -13.62], [-0.662, 5.832, -13.611], [3.871, 7.985, -11.748], [-0.028, 10.028, -11.515], [0.004, 2.403, -11.422], [-3.95, 9.097, -11.304], [-0.069, 5.418, -11.284], [-3.922, 6.567, -11.204], [1.958, 5.938, -10.026], [-1.959, 9.911, -9.995], [-2.076, 2.08, -9.993], [-5.994, 6.134, -9.892], [-1.917, 6.054, -9.851], [-6.036, 3.992, -8.643], [2.027, 8.012, -8.638], [-2.078, 4.014, -8.484], [-1.908, 8.03, -8.421], [1.997, 4.052, -8.416], [-8.017, 4.008, -7.166], [-4.077, 4.003, -7.102], [0.097, 8.012, -7.07], [-0.05, 4.0, -7.064], [-3.972, 8.024, -7.056], [-4.005, 2.006, -5.672], [-4.017, 6.001, -5.672], [-4.005, 10.049, -5.685], [-0.005, 1.977, -5.689], [0.005, 6.009, -5.661], [2.005, 6.015, -4.253], [-2.005, 2.005, -4.253], [-2.005, 6.015, -4.253], [-2.005, 10.024, -4.253], [-6.015, 6.015, -4.253], [2.005, 8.019, -2.835], [-2.005, 4.01, -2.835], [-2.005, 8.019, -2.835], [-6.015, 4.01, -2.835], [2.005, 4.01, -2.835], [-4.01, 8.019, -1.418], [4.01, 8.019, -1.418], [0.0, 4.01, -1.418], [0.0, 8.019, -1.418], [-4.01, 4.01, -1.418], [-4.01, 10.024, 0.0], [0.0, 2.005, 0.0], [0.0, 6.015, 0.0], [-4.01, 2.005, 0.0], [-4.01, 6.015, 0.0], [-2.005, 6.015, 1.418], [-2.005, 10.024, 1.418], [-6.015, 6.015, 1.418], [2.005, 6.015, 1.418], [-2.005, 2.005, 1.418], [-2.005, 8.019, 2.835], [-6.015, 4.01, 2.835], [2.005, 4.01, 2.835], [2.005, 8.019, 2.835], [-2.005, 4.01, 2.835], [0.0, 4.01, 4.253], [0.0, 8.019, 4.253], [-4.01, 4.01, 4.253], [-4.01, 8.019, 4.253], [0.0, 0.0, 4.253], [-0.011, 6.033, 5.669], [-3.996, 1.984, 5.679], [-3.988, 6.019, 5.681], [-4.011, 10.025, 5.666], [-0.02, 2.001, 5.685], [-6.012, 6.017, 7.057], [1.995, 6.119, 7.06], [-1.999, 9.937, 7.066], [-1.988, 6.027, 7.123], [-2.014, 1.994, 7.142], [1.972, 4.106, 8.388], [-6.027, 3.934, 8.396], [-2.019, 4.016, 8.534], [-2.006, 7.994, 8.623], [1.977, 8.032, 8.657], [-4.081, 3.984, 9.861], [0.034, 4.044, 9.865], [-4.142, 8.131, 9.899], [-3.935, 11.901, 9.939], [-0.028, 8.034, 10.18], [-4.781, 6.027, 11.096], [0.745, 2.004, 11.104], [-3.446, 9.958, 11.426], [-0.194, 5.85, 11.497], [-3.8, 2.211, 11.528], [-2.235, 2.62, 13.515], [-4.569, 5.862, 13.524], [-1.739, 5.505, 13.52], [0.579, 2.258, 13.531], [-4.214, 8.756, 13.572], [1.025, 5.143, 13.568], [-5.012, 2.992, 13.581], [-3.827, 11.404, 13.597], [-1.377, 8.311, 13.765], [1.398, 7.86, 13.781], [-5.808, 7.483, 14.911], [-6.202, 4.65, 14.92], [-3.002, 7.075, 14.951], [-3.38, 4.269, 14.951], [-0.598, 3.863, 14.955], [-0.982, 1.066, 14.984], [2.608, 6.256, 15.12], [-2.588, 9.89, 15.134], [-0.195, 6.671, 15.144], [0.218, 9.483, 15.157], [-4.608, 5.871, 16.428], [0.628, 2.264, 16.435], [-1.81, 5.456, 16.468], [-2.177, 2.682, 16.471], [-4.203, 8.651, 16.486], [1.002, 5.035, 16.486], [-4.988, 3.099, 16.492], [-3.792, 11.504, 16.493], [-1.407, 8.269, 16.54], [1.429, 7.879, 16.545], [-0.979, 1.073, 17.917], [2.616, 6.263, 17.94], [-5.805, 7.464, 17.905], [-6.198, 4.683, 17.904], [0.222, 9.492, 17.955], [-0.196, 6.659, 17.951], [-0.59, 3.859, 17.914], [-2.596, 9.885, 17.943], [-3.006, 7.059, 17.919], [-3.392, 4.278, 17.916], [0.611, 2.27, 19.342], [-3.801, 11.491, 19.344], [-4.202, 8.671, 19.346], [-4.596, 5.871, 19.344], [-2.188, 2.671, 19.354], [1.415, 7.877, 19.36], [1.01, 5.063, 19.353], [-4.992, 3.072, 19.347], [-1.388, 8.272, 19.356], [-1.79, 5.464, 19.355], [-0.997, 1.07, 20.771], [2.6, 6.278, 20.777], [-5.814, 7.482, 20.764], [-6.199, 4.673, 20.734], [0.224, 9.478, 20.781], [-0.186, 6.665, 20.796], [-0.595, 3.874, 20.796], [-2.592, 9.876, 20.741], [-2.983, 7.06, 20.773], [-3.376, 4.263, 20.788]]}, "structure_relaxed_in_r2scan": {"lattice_angstrom": [[4.01, 8.019, 0.0], [-8.019, 4.01, 0.0], [1.738, -0.736, 38.872]], "species": ["Ga", "Ga", "Ga", "Ga", "Ga", "Ga", "Ga", "Ga", "Ga", "Ga", "Co", "Co", "Co", "Co", "Co", "Co", "Co", "Co", "Co", "Co", "Ga", "Ga", "Ga", "Ga", "Ga", "Ga", "Ga", "Ga", "Ga", "Ga", "As", "As", "As", "As", "As", "As", "Ga", "Ga", "Ga", "Ga", "Ga", "As", "As", "As", "As", "As", "Ga", "Ga", "Ga", "Ga", "Ga", "As", "As", "As", "As", "As", "Ga", "Ga", "Ga", "Ga", "Ga", "As", "As", "As", "As", "As", "Ga", "Ga", "Ga", "Ga", "Ga", "As", "As", "As", "As", "As", "Ga", "Ga", "Ga", "Ga", "Ga", "As", "As", "As", "As", "As", "Ga", "Ga", "Ga", "Ga", "Ga", "As", "As", "As", "As", "As", "Ga", "Ga", "Ga", "Ga", "Ga", "As", "As", "As", "As", "As", "Ga", "Ga", "Ga", "Ga", "Ga", "As", "As", "As", "As", "As", "Ga", "Ga", "Ga", "Ga", "Ga", "Ga", "Ga", "Ga", "Ga", "Ga", "Co", "Co", "Co", "Co", "Co", "Co", "Co", "Co", "Co", "Co", "Ga", "Ga", "Ga", "Ga", "Ga", "Ga", "Ga", "Ga", "Ga", "Ga", "Co", "Co", "Co", "Co", "Co", "Co", "Co", "Co", "Co", "Co", "Ga", "Ga", "Ga", "Ga", "Ga", "Ga", "Ga", "Ga", "Ga", "Ga", "Co", "Co", "Co", "Co", "Co", "Co", "Co", "Co", "Co", "Co"], "cartesian_positions_angstrom": [[2.078, 5.398, -16.653], [2.454, 8.21, -16.626], [-6.322, 6.602, -16.632], [-6.708, 3.799, -16.612], [-1.168, 3.027, -16.604], [-3.089, 8.989, -16.591], [-0.341, 8.625, -16.546], [-0.764, 5.827, -16.546], [-3.494, 6.174, -16.534], [-3.912, 3.406, -16.531], [0.061, 1.399, -15.318], [-4.325, 10.602, -15.303], [0.467, 4.219, -15.232], [-4.707, 7.78, -15.192], [-2.713, 1.784, -15.117], [-1.538, 10.222, -15.103], [0.873, 7.034, -15.14], [-5.138, 4.986, -15.077], [-2.31, 4.616, -14.953], [-1.924, 7.427, -14.99], [2.1, 5.397, -13.941], [-6.394, 6.614, -13.887], [-1.052, 2.961, -13.755], [2.512, 8.183, -13.76], [-6.777, 3.817, -13.751], [-3.191, 9.064, -13.717], [-3.574, 6.204, -13.61], [-3.933, 3.391, -13.615], [-0.296, 8.626, -13.622], [-0.649, 5.833, -13.603], [3.868, 7.987, -11.739], [-0.036, 10.01, -11.509], [-0.041, 2.448, -11.38], [-3.942, 9.095, -11.292], [-0.08, 5.435, -11.258], [-3.922, 6.571, -11.184], [1.978, 5.929, -10.043], [-1.973, 9.919, -9.979], [-2.081, 2.074, -9.975], [-6.01, 6.144, -9.91], [-1.932, 6.052, -9.823], [-6.045, 4.002, -8.639], [2.019, 8.005, -8.631], [-2.087, 4.017, -8.464], [-1.913, 8.034, -8.404], [1.99, 4.054, -8.414], [-8.027, 4.012, -7.172], [-4.088, 4.006, -7.1], [0.094, 8.011, -7.066], [-0.053, 3.998, -7.065], [-3.98, 8.03, -7.058], [-4.007, 2.008, -5.665], [-4.02, 6.008, -5.668], [-4.005, 10.054, -5.68], [-0.006, 1.978, -5.682], [0.006, 6.008, -5.655], [2.005, 6.015, -4.253], [-2.005, 2.005, -4.253], [-2.005, 6.015, -4.253], [-2.005, 10.024, -4.253], [-6.015, 6.015, -4.253], [2.005, 8.019, -2.835], [-2.005, 4.01, -2.835], [-2.005, 8.019, -2.835], [-6.015, 4.01, -2.835], [2.005, 4.01, -2.835], [-4.01, 8.019, -1.418], [4.01, 8.019, -1.418], [0.0, 4.01, -1.418], [0.0, 8.019, -1.418], [-4.01, 4.01, -1.418], [-4.01, 10.024, 0.0], [0.0, 2.005, 0.0], [0.0, 6.015, 0.0], [-4.01, 2.005, 0.0], [-4.01, 6.015, 0.0], [-2.005, 6.015, 1.418], [-2.005, 10.024, 1.418], [-6.015, 6.015, 1.418], [2.005, 6.015, 1.418], [-2.005, 2.005, 1.418], [-2.005, 8.019, 2.835], [-6.015, 4.01, 2.835], [2.005, 4.01, 2.835], [2.005, 8.019, 2.835], [-2.005, 4.01, 2.835], [0.0, 4.01, 4.253], [0.0, 8.019, 4.253], [-4.01, 4.01, 4.253], [-4.01, 8.019, 4.253], [0.0, 0.0, 4.253], [-0.008, 6.036, 5.66], [-3.998, 1.984, 5.671], [-3.988, 6.02, 5.68], [-4.01, 10.026, 5.657], [-0.025, 2.001, 5.68], [-6.017, 6.014, 7.058], [1.998, 6.12, 7.057], [-2.002, 9.931, 7.063], [-1.981, 6.029, 7.12], [-2.02, 1.99, 7.137], [1.978, 4.101, 8.372], [-6.029, 3.931, 8.387], [-2.014, 4.016, 8.51], [-2.003, 7.995, 8.611], [1.98, 8.036, 8.638], [-4.074, 3.983, 9.842], [0.04, 4.05, 9.85], [-4.134, 8.122, 9.885], [-3.933, 11.907, 9.932], [-0.019, 8.045, 10.163], [-4.782, 6.027, 11.071], [0.753, 2.008, 11.081], [-3.463, 9.956, 11.397], [-0.185, 5.863, 11.475], [-3.776, 2.213, 11.498], [-2.209, 2.63, 13.517], [-4.574, 5.865, 13.513], [-1.752, 5.506, 13.524], [0.584, 2.258, 13.519], [-4.212, 8.757, 13.581], [1.027, 5.14, 13.568], [-5.004, 2.982, 13.572], [-3.82, 11.403, 13.63], [-1.375, 8.308, 13.825], [1.391, 7.861, 13.81], [-5.804, 7.485, 14.892], [-6.199, 4.645, 14.894], [-3.013, 7.079, 14.944], [-3.385, 4.263, 14.924], [-0.597, 3.866, 14.916], [-0.978, 1.051, 14.972], [2.61, 6.257, 15.112], [-2.59, 9.89, 15.14], [-0.198, 6.672, 15.14], [0.226, 9.495, 15.146], [-4.613, 5.865, 16.389], [0.626, 2.27, 16.398], [-1.811, 5.443, 16.432], [-2.166, 2.692, 16.439], [-4.205, 8.644, 16.461], [1.002, 5.021, 16.454], [-4.992, 3.111, 16.458], [-3.796, 11.506, 16.474], [-1.403, 8.274, 16.536], [1.432, 7.881, 16.527], [-0.982, 1.062, 17.919], [2.611, 6.248, 17.93], [-5.784, 7.458, 17.911], [-6.214, 4.694, 17.894], [0.23, 9.513, 17.933], [-0.191, 6.671, 17.945], [-0.587, 3.857, 17.889], [-2.599, 9.886, 17.95], [-2.997, 7.042, 17.904], [-3.414, 4.278, 17.916], [0.601, 2.277, 19.362], [-3.809, 11.486, 19.365], [-4.197, 8.663, 19.366], [-4.599, 5.869, 19.366], [-2.176, 2.68, 19.371], [1.414, 7.879, 19.373], [0.999, 5.051, 19.367], [-4.997, 3.079, 19.365], [-1.38, 8.277, 19.372], [-1.782, 5.451, 19.364], [-1.006, 1.049, 20.808], [2.585, 6.265, 20.825], [-5.804, 7.476, 20.802], [-6.217, 4.676, 20.793], [0.236, 9.494, 20.824], [-0.184, 6.68, 20.82], [-0.598, 3.876, 20.845], [-2.588, 9.878, 20.777], [-2.963, 7.053, 20.823], [-3.39, 4.267, 20.822]]}}, {"contact_face": "(100)", "contact_strains_percent": [-0.6, -0.6], "area_angstrom2": 64.3, "formula": "As32Co36Ga70", "electron_barrier_eV": 0.61, "hole_barrier_eV": 0.62, "interface_energy_J_per_m2": 1.09, "k_mesh": [4, 4, 1], "largest_force_eV_per_angstrom": 0.035, "relaxation_settled": true, "thickest_mixed_layer_angstrom": 0.0, "contact_atoms": 76, "contact_atoms_over_3.6_angstrom_from_the_semiconductors": 60, "structure_from_the_learned_potential": {"lattice_angstrom": [[8.019, 0.0, 0.0], [0.0, 8.019, 0.0], [-0.008, 4.001, 36.461]], "species": ["Co", "Co", "Co", "Co", "Co", "Co", "Co", "Co", "Ga", "Ga", "Ga", "Ga", "Ga", "Ga", "Ga", "Ga", "Co", "Co", "Co", "Co", "As", "As", "As", "As", "Ga", "Ga", "Ga", "Ga", "As", "As", "As", "As", "Ga", "Ga", "Ga", "Ga", "As", "As", "As", "As", "Ga", "Ga", "Ga", "Ga", "As", "As", "As", "As", "Ga", "Ga", "Ga", "Ga", "As", "As", "As", "As", "Ga", "Ga", "Ga", "Ga", "As", "As", "As", "As", "Ga", "Ga", "Ga", "Ga", "As", "As", "As", "As", "Ga", "Ga", "Ga", "Ga", "As", "As", "As", "As", "Ga", "Ga", "Ga", "Ga", "Ga", "Ga", "Ga", "Ga", "Ga", "Ga", "Co", "Co", "Co", "Co", "Co", "Co", "Co", "Co", "Ga", "Ga", "Ga", "Ga", "Ga", "Ga", "Ga", "Ga", "Co", "Co", "Co", "Co", "Co", "Co", "Co", "Co", "Ga", "Ga", "Ga", "Ga", "Ga", "Ga", "Ga", "Ga", "Co", "Co", "Co", "Co", "Co", "Co", "Co", "Co", "Ga", "Ga", "Ga", "Ga", "Ga", "Ga", "Ga", "Ga"], "cartesian_positions_angstrom": [[4.013, 8.001, -15.366], [0.005, 4.004, -15.366], [2.009, 1.992, -15.359], [6.018, 1.99, -15.358], [0.004, 7.943, -15.345], [4.015, 4.061, -15.342], [6.02, 6.002, -15.32], [2.009, 6.001, -15.321], [4.013, 2.115, -13.981], [0.004, 1.871, -13.984], [0.003, 6.039, -13.84], [4.015, 5.968, -13.843], [5.981, 4.034, -13.829], [1.968, 7.97, -13.831], [2.049, 4.037, -13.826], [6.057, 7.97, -13.826], [0.006, 3.874, -12.697], [4.011, 0.107, -12.697], [6.019, 1.992, -12.503], [2.011, 1.994, -12.504], [-0.0, 5.773, -11.37], [4.01, 6.234, -11.368], [0.002, 2.155, -11.29], [4.013, 1.824, -11.288], [2.003, 6.011, -10.02], [6.015, 6.009, -10.02], [2.007, 2.005, -9.824], [6.015, 2.002, -9.824], [1.993, 7.976, -8.514], [2.021, 4.047, -8.512], [6.002, 4.045, -8.512], [6.032, 7.974, -8.513], [4.011, -0.008, -7.105], [0.002, 4.013, -7.103], [4.011, 4.002, -7.074], [0.002, 0.004, -7.076], [4.01, 6.013, -5.676], [4.01, 1.992, -5.675], [8.02, 6.011, -5.676], [8.02, 2.012, -5.675], [6.015, 2.005, -4.253], [6.015, 6.015, -4.253], [2.005, 2.005, -4.253], [2.005, 6.015, -4.253], [6.015, 4.01, -2.835], [6.015, 0.0, -2.835], [2.005, 4.01, -2.835], [2.005, 0.0, -2.835], [0.0, 0.0, -1.418], [0.0, 4.01, -1.418], [4.01, 0.0, -1.418], [4.01, 4.01, -1.418], [0.0, 2.005, 0.0], [0.0, 6.015, 0.0], [4.01, 2.005, 0.0], [4.01, 6.015, 0.0], [2.005, 6.015, 1.418], [2.005, 2.005, 1.418], [6.015, 6.015, 1.418], [6.015, 2.005, 1.418], [2.005, 0.0, 2.835], [2.005, 4.01, 2.835], [6.015, 0.0, 2.835], [6.015, 4.01, 2.835], [4.01, 4.01, 4.253], [4.01, 0.0, 4.253], [8.019, 4.01, 4.253], [8.019, 0.0, 4.253], [4.01, 6.011, 5.729], [4.01, 2.001, 5.729], [8.018, 6.016, 5.636], [8.018, 2.006, 5.637], [1.95, 6.021, 7.111], [1.95, 2.011, 7.111], [6.068, 2.013, 7.114], [6.068, 6.023, 7.114], [1.73, -0.009, 8.543], [1.732, 4.0, 8.543], [6.29, 4.002, 8.546], [6.29, -0.008, 8.547], [4.009, 0.554, 9.126], [4.01, 4.563, 9.126], [4.004, 2.051, 11.033], [4.004, 6.06, 11.033], [1.915, 7.988, 11.076], [1.915, 3.979, 11.076], [6.09, 3.98, 11.08], [6.091, 7.99, 11.08], [8.012, 5.984, 11.252], [8.012, 1.974, 11.251], [4.004, 3.98, 12.452], [4.004, 7.989, 12.45], [2.002, 1.976, 12.521], [2.002, 5.986, 12.523], [6.008, 5.987, 12.526], [6.008, 1.977, 12.523], [8.014, 7.992, 12.603], [8.014, 3.983, 12.601], [4.005, 1.98, 13.942], [4.005, 5.989, 13.944], [2.022, 7.994, 13.977], [2.022, 3.986, 13.977], [5.988, 7.995, 13.978], [5.988, 3.986, 13.978], [8.015, 5.989, 14.02], [8.015, 1.978, 14.018], [8.015, 3.984, 15.421], [5.997, 1.981, 15.41], [8.015, 7.992, 15.426], [5.997, 5.991, 15.417], [4.005, 3.988, 15.411], [2.013, 1.981, 15.409], [4.005, 7.996, 15.405], [2.013, 5.991, 15.416], [2.002, 3.988, 16.838], [8.015, 1.981, 16.837], [2.004, 7.996, 16.838], [8.015, 5.988, 16.843], [6.009, 3.988, 16.838], [4.005, 1.983, 16.831], [6.007, 7.996, 16.838], [4.005, 5.996, 16.837], [8.015, 3.982, 18.257], [6.009, 1.982, 18.246], [8.015, 7.992, 18.255], [6.009, 5.992, 18.266], [4.006, 3.992, 18.257], [2.003, 1.982, 18.246], [4.006, 8.001, 18.26], [2.002, 5.992, 18.265], [2.003, 3.979, 19.7], [8.016, 1.964, 19.682], [1.999, 8.007, 19.701], [8.015, 5.988, 19.691], [6.008, 3.979, 19.701], [4.006, 2.003, 19.682], [6.014, 8.007, 19.701], [4.005, 5.999, 19.692]]}, "structure_relaxed_in_r2scan": {"lattice_angstrom": [[8.019, 0.0, 0.0], [0.0, 8.019, 0.0], [-0.009, 3.997, 36.489]], "species": ["Co", "Co", "Co", "Co", "Co", "Co", "Co", "Co", "Ga", "Ga", "Ga", "Ga", "Ga", "Ga", "Ga", "Ga", "Co", "Co", "Co", "Co", "As", "As", "As", "As", "Ga", "Ga", "Ga", "Ga", "As", "As", "As", "As", "Ga", "Ga", "Ga", "Ga", "As", "As", "As", "As", "Ga", "Ga", "Ga", "Ga", "As", "As", "As", "As", "Ga", "Ga", "Ga", "Ga", "As", "As", "As", "As", "Ga", "Ga", "Ga", "Ga", "As", "As", "As", "As", "Ga", "Ga", "Ga", "Ga", "As", "As", "As", "As", "Ga", "Ga", "Ga", "Ga", "As", "As", "As", "As", "Ga", "Ga", "Ga", "Ga", "Ga", "Ga", "Ga", "Ga", "Ga", "Ga", "Co", "Co", "Co", "Co", "Co", "Co", "Co", "Co", "Ga", "Ga", "Ga", "Ga", "Ga", "Ga", "Ga", "Ga", "Co", "Co", "Co", "Co", "Co", "Co", "Co", "Co", "Ga", "Ga", "Ga", "Ga", "Ga", "Ga", "Ga", "Ga", "Co", "Co", "Co", "Co", "Co", "Co", "Co", "Co", "Ga", "Ga", "Ga", "Ga", "Ga", "Ga", "Ga", "Ga"], "cartesian_positions_angstrom": [[4.012, 8.002, -15.345], [0.003, 4.008, -15.346], [2.009, 1.994, -15.381], [6.016, 1.994, -15.381], [0.002, 7.945, -15.357], [4.013, 4.066, -15.354], [6.017, 6.005, -15.342], [2.008, 6.005, -15.342], [4.013, 2.117, -13.996], [0.003, 1.875, -13.998], [0.003, 6.045, -13.86], [4.013, 5.965, -13.858], [5.968, 4.04, -13.825], [1.957, 7.968, -13.825], [2.058, 4.041, -13.824], [6.068, 7.968, -13.824], [0.003, 3.888, -12.675], [4.012, 0.105, -12.677], [6.018, 1.994, -12.503], [2.006, 1.994, -12.503], [0.001, 5.805, -11.381], [4.011, 6.204, -11.382], [0.002, 2.133, -11.3], [4.012, 1.86, -11.302], [2.006, 6.012, -10.035], [6.015, 6.011, -10.035], [2.008, 2.001, -9.829], [6.015, 2.0, -9.829], [1.994, 7.969, -8.514], [2.016, 4.054, -8.514], [6.006, 4.053, -8.514], [6.028, 7.968, -8.514], [4.011, -0.011, -7.106], [0.001, 4.014, -7.106], [4.011, 4.003, -7.082], [0.001, 0.001, -7.08], [4.01, 6.014, -5.67], [4.01, 1.992, -5.674], [8.02, 6.01, -5.67], [8.02, 2.014, -5.673], [6.015, 2.005, -4.253], [6.015, 6.015, -4.253], [2.005, 2.005, -4.253], [2.005, 6.015, -4.253], [6.015, 4.01, -2.835], [6.015, 0.0, -2.835], [2.005, 4.01, -2.835], [2.005, 0.0, -2.835], [0.0, 0.0, -1.418], [0.0, 4.01, -1.418], [4.01, 0.0, -1.418], [4.01, 4.01, -1.418], [0.0, 2.005, 0.0], [0.0, 6.015, 0.0], [4.01, 2.005, 0.0], [4.01, 6.015, 0.0], [2.005, 6.015, 1.418], [2.005, 2.005, 1.418], [6.015, 6.015, 1.418], [6.015, 2.005, 1.418], [2.005, 0.0, 2.835], [2.005, 4.01, 2.835], [6.015, 0.0, 2.835], [6.015, 4.01, 2.835], [4.01, 4.01, 4.253], [4.01, 0.0, 4.253], [8.019, 4.01, 4.253], [8.019, 0.0, 4.253], [4.008, 6.013, 5.712], [4.008, 2.003, 5.711], [8.018, 6.016, 5.633], [8.018, 2.008, 5.635], [1.952, 6.024, 7.109], [1.956, 2.009, 7.109], [6.06, 2.01, 7.11], [6.063, 6.025, 7.11], [1.725, -0.007, 8.532], [1.727, 4.001, 8.53], [6.29, 4.002, 8.531], [6.29, -0.006, 8.532], [4.007, 0.534, 9.177], [4.008, 4.588, 9.132], [4.004, 2.061, 11.051], [4.005, 6.059, 11.052], [1.9, 7.98, 11.107], [1.906, 3.974, 11.104], [6.102, 3.974, 11.104], [6.108, 7.98, 11.108], [8.014, 5.985, 11.271], [8.014, 1.975, 11.266], [4.004, 3.983, 12.443], [4.004, 8.003, 12.414], [1.994, 1.977, 12.532], [1.993, 5.976, 12.534], [6.016, 5.976, 12.536], [6.015, 1.977, 12.533], [8.014, 7.995, 12.622], [8.014, 3.978, 12.617], [4.004, 1.982, 13.926], [4.004, 5.997, 13.923], [2.026, 7.993, 13.963], [2.021, 3.984, 13.967], [5.983, 7.993, 13.963], [5.987, 3.984, 13.967], [8.014, 5.985, 14.01], [8.014, 1.979, 14.012], [8.014, 3.985, 15.419], [5.994, 1.982, 15.414], [8.014, 7.992, 15.406], [5.994, 5.993, 15.416], [4.004, 3.993, 15.388], [2.014, 1.982, 15.414], [4.004, 7.998, 15.398], [2.014, 5.993, 15.416], [2.002, 3.988, 16.846], [8.014, 1.979, 16.847], [2.002, 7.997, 16.846], [8.014, 5.989, 16.849], [6.007, 3.988, 16.846], [4.004, 1.985, 16.842], [6.007, 7.997, 16.846], [4.004, 5.997, 16.844], [8.014, 3.979, 18.274], [6.006, 1.983, 18.262], [8.014, 7.99, 18.268], [6.006, 5.993, 18.272], [4.004, 3.994, 18.27], [2.002, 1.983, 18.262], [4.004, 8.006, 18.28], [2.002, 5.993, 18.272], [2.006, 3.98, 19.718], [8.014, 1.961, 19.696], [1.992, 8.004, 19.718], [8.014, 5.987, 19.701], [6.002, 3.98, 19.718], [4.004, 2.005, 19.697], [6.017, 8.004, 19.719], [4.004, 5.997, 19.702]]}}], "notes_on_the_results": {"notes": ["the search could add or remove atoms at the chemical potentials given, as if from a reservoir, and the interface energy includes what that gained; had the two crystals been their only source, with pure elements left over, the same cells would give 1.11 J/m², or less if those elements reacted in turn", "the calculated gap is 0.2 to 0.4 eV narrower than the measured one", "the learned potential has no spin; in r²SCAN the moments were started parallel, and some may have turned over; no other start was tried, though another order may lie lower, and the real crystal may be antiferromagnetic or nonmagnetic"]}, "run_times": ["structure search with the learned potential PET-MAD, 6 runs (101 to 176 atoms): 681 to 1,057 s each on 16 vCPUs (AMD EPYC).", "r²SCAN single point in our DFT code, with no result: 7,973 s on 60 vCPUs (AMD EPYC).", "r²SCAN relaxation in our DFT code (176 atoms): 664 s on 60 vCPUs (Intel Xeon).", "r²SCAN single point in our DFT code, 2 runs (138 to 176 atoms): 525 to 975 s each on 60 vCPUs (AMD EPYC).", "r²SCAN relaxation in our DFT code (138 atoms): 741 s on 16 vCPUs (AMD EPYC).", "r²SCAN relaxation of the bulk contact, strained and unstrained, in our DFT code, 2 runs (2 atoms): 29 s each on 4 vCPUs (AMD EPYC)."]}